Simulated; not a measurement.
{"formula": "SrPbTi2O6", "space_group": "Amm2", "property": "relaxed structure and formation energy", "method": {"name": "r²SCAN", "program": "dft", "known_error": "On oxides and halides in our tests, it missed measured formation enthalpies by 0.07 eV per atom and volumes by 1% on average. Its competing phases and elements may have used any of our builds. Put on one zero, their energies agreed within 0.13 meV per atom in nine of ten, but about one magnetic run in fifty ended in another state."}, "notes": ["The values with spin–orbit coupling rest on a further run, with no atom moved. All the others leave it out. In our tests on four compounds of Pb, formation energies lay 0.12 eV per atom below measured enthalpies on average without the coupling, and 0.03 below with it.", "The hull is built from a list of measured and predicted phases of these elements, in the same method. Most of those were relaxed by a learned potential and then loosely by DFT, which in a few left the potential's cell as it was.", "In our tests the cohesive energies of 22 transition metals missed by 0.4 eV per atom on average, and a compound carries its elements' errors in proportion.", "Without spin–orbit coupling, which lowers free atoms of Tl, Pb, Bi and Po, the cohesive energy is too high.", "A label such as O1 counts that element's sites, in the structure's order.", "The formation energy is relative to fcc Sr (ferromagnetic in r²SCAN, unlike the real metal; the moments lower that metal by about 8 meV per Sr atom), fcc Pb, ω-Ti (lower in r²SCAN than its usual form) and O₂ molecules.", "Our list of phases has no other structure of this formula, so none was compared.", "The gap in r²SCAN is typically 20 to 30% too narrow, by our tests."], "caution": "Some of these results are doubtful; see the notes after them.", "values": {"formation_energy_eV_per_atom": -2.993, "energy_above_hull_meV_per_atom": 6, "cohesive_energy_eV_per_atom": 6.1, "band_gap_eV": 2.13, "gap_is_direct": true, "least_direct_gap_eV": 2.13, "density_g_per_cm3": 6.52, "volume_Å3_per_atom": 12.4, "magnetic_order": "none", "formation_energy_with_spin_orbit_eV_per_atom": -2.961, "band_gap_with_spin_orbit_eV": 2.11, "least_direct_gap_with_spin_orbit_eV": 2.11, "dimensions_of_bonding": 3, "is_polar": true, "nearest_neighbours_Å": {"Ti–O": 1.79, "Pb–O": 2.48, "Sr–O": 2.67}, "neighbours": {"Sr": "12 O at 2.67 to 3.08 Å [SrO₁₂ cuboctahedron]", "Pb": "8 O (2 at 2.48, 2 at 2.49 and 4 at 2.88 Å) [4 more O at 3.11 to 3.18 Å]", "Ti": "6 O (5 at 1.79 to 2.00 and 1 at 2.30 Å) [TiO₆ octahedron, uneven bonds, angles 81 to 101°]", "O1": "2 Ti at 2.00 Å (161° apart), 2 Pb at 2.48 Å and 2 Sr at 3.08 Å", "O2": "2 Ti at 1.93 Å (167° apart) and 2 Sr at 2.67 Å", "O3": "2 Ti at 1.97 Å (164° apart), 1 Pb at 2.49 Å and 2 Sr at 2.67 and 2.99 Å", "O4": "2 Ti at 1.79 and 2.30 Å (173° apart), 2 Sr at 2.68 Å and 2 Pb at 2.88 Å"}, "shortest_distances_of_other_pairs_Å": {"Pb–Ti": 3.35, "Sr–Ti": 3.41, "Ti–Ti": 3.83, "Sr–Pb": 3.9, "Sr–Sr": 3.9, "Pb–Pb": 3.9}, "lowest_mixture_of_other_formulas": [{"formula": "PbTiO3", "space_group": "P4mm", "share_of_atoms": 0.5, "formation_energy_eV_per_atom": -2.544, "structure_is_from": "the Materials Project"}, {"formula": "SrTiO3", "space_group": "I4/mcm", "share_of_atoms": 0.5, "formation_energy_eV_per_atom": -3.454, "structure_is_from": "the Materials Project"}], "energy_above_that_mixture_meV_per_atom": 6}, "measured": ["Measured on Pb0.5Sr0.5TiO3 (alloy): optical gap 3.55 eV (film)."], "structure": {"cell": {"a": 3.898, "b": 7.788, "c": 8.167}, "sites": [["Sr", "2a", 0, 0, 0], ["Pb", "2a", 0, 0, 0.4799], ["Ti", "4e", 0.5, 0.2538, 0.2508], ["O", "2b", 0.5, 0, 0.2912], ["O", "2b", 0.5, 0, 0.7766], ["O", "4d", 0, 0.2434, 0.2827], ["O", "4e", 0.5, 0.2338, 0.0321]], "relaxed_in": "r²SCAN", "before_relaxation": {"source": "a calculated one, made by putting other elements into a structure from the Materials Project or the Crystallography Open Database and relaxing it with the learned potential PET-OMat", "space_group": "Amm2", "cell": {"a": 3.828, "b": 7.662, "c": 9.405}, "sites": [["Sr", "2a", 0, 0, 0], ["Pb", "2a", 0, 0, 0.4948], ["Ti", "4e", 0.5, 0.2494, 0.2707], ["O", "2b", 0.5, 0, 0.3413], ["O", "2b", 0.5, 0, 0.8058], ["O", "4d", 0, 0.2435, 0.3248], ["O", "4e", 0.5, 0.2167, 0.0852]]}}, "notes_on_the_results": {"notes": ["DFT reaches this structure both by itself and after a learned potential has taken the relaxation's first steps. No distortion of lower symmetry was looked for, except any that an order of spins or orbitals brings, so the crystal may be unstable against one.", "The crystal's relaxation moved far from the starting structure.", "Through its 12 O, Sr shares faces with 2 Sr, 3 Pb and 8 Ti, and corners with 4 Sr and 6 Pb. Through its 8 O, Pb shares faces with 3 Sr, 2 Pb and 4 Ti, and corners with 6 Sr and 4 Ti. Through its 6 O, Ti shares faces with 4 Sr and 2 Pb, and corners with 2 Pb and 6 Ti (Ti–O–Ti 161 to 173°).", "No moments survive from a start with parallel spins.", "The band gap is direct, at the zone-boundary point k = (0, 0, 1). Here k is in the reciprocal axes of the conventional cell."]}, "run_times": {"relaxation_and_ground_state": ["The learned potential PET-MAD, first guess at the structure, which DFT may not use (10 atoms): 12 s on 4 vCPUs (AMD EPYC).", "r²SCAN single point, 3 runs (10 atoms): from 4 s (48 k-points) to 7 s (64 k-points, spin-polarised) on 4 vCPUs (AMD EPYC 9R45), summing to 17 s.", "r²SCAN single point (10 atoms, 300 k-points): 5 s on 16 vCPUs (AMD EPYC).", "r²SCAN relaxation, 3 runs (10 atoms): from 6 s (48 k-points, 2 steps) to 20 s (48 k-points, 10 steps) on 4 vCPUs (Intel Xeon), summing to 42 s.", "r²SCAN single point with band energies, 2 runs (10 atoms, 64 k-points): 7 s (bands at 8 k-points) and 13 s (bands at 103 k-points) on 4 vCPUs (Intel Xeon 6975P-C).", "r²SCAN+SOC single point with band energies (10 atoms, 48 k-points, bands at 11 k-points): 12 s on 4 vCPUs (Intel Xeon 6975P-C).", "Together these used 8.2 vCPU-minutes."]}}